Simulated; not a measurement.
{"formula": "LiMgPb2", "space_group": "P4/mmm", "property": "Bader charges", "method": {"name": "r²SCAN, with Bader's analysis of the density", "program": "our DFT code", "known_error": "In our tests on over 100 crystals, our DFT code's and VASP's mean charges of an element differed by 0.01 e in the median, and by about 0.3 e at most, in perchlorates, where our DFT code's match a calculation with all the electrons."}, "notes": ["A Bader charge is not an oxidation state: in a salt it's usually smaller, and in an alloy it also counts how the atoms share the space.", "Our own script averages the atoms' charges, and gives any maximum of the density on a bond between two like atoms of a non-metal or metalloid to those atoms.", "Electrons between the atoms, as in an electride, count as an atom's unless the density has a maximum there.", "The values leave out spin–orbit coupling."], "structure": {"cell": {"a": 3.625, "c": 7.336}, "sites": [["Li", "1a", 0, 0, 0], ["Mg", "1b", 0, 0, 0.5], ["Pb", "2h", 0.5, 0.5, 0.2435]], "relaxed_in": "r²SCAN", "starting_structure": "a calculated one from the Alexandria database"}, "values": {"mean_charges_e": {"Li": 0.87, "Mg": 1.45, "Pb": -1.16}, "mean_basin_volumes_Å3": {"Li": 4.2, "Mg": 8.3, "Pb": 41.9}}, "ground_state": {"method": "r²SCAN", "program": "our DFT code", "energy_above_hull_meV_per_atom": 16, "magnetic_order": "none"}, "notes_on_the_results": {"notes": ["The remaining notes are on the crystal's structure and ground state.", "The crystal's relaxation began in space group Pmmm with 4 atoms in the primitive cell, and ended within 0.03 Å of the higher symmetry of space group P4/mmm."]}, "run_times": {"this_property": ["Our DFT code, r²SCAN single point with Bader charges (4 atoms, 2,184 k-points): 41 s on 4 vCPUs (Intel Xeon)."]}}